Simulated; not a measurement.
{"formula": "NiPt3", "space_group": "P-6m2", "property": "Bader charges", "method": {"name": "r²SCAN, with Bader's analysis of the density", "program": "our DFT code", "known_error": "In our tests on over 100 crystals, our DFT code's and VASP's mean charges of an element differed by 0.01 e in the median, and by about 0.3 e at most, in perchlorates, where our DFT code's match a calculation with all the electrons."}, "notes": ["Sites are numbered by element in the order of the structure's list, and are given only where an element's atoms differ by 0.05 e or more.", "A Bader charge is not an oxidation state: in a salt it's usually smaller, and in an alloy it also counts how the atoms share the space.", "Our own script averages the atoms' charges, and gives any maximum of the density on a bond between two like atoms of a non-metal or metalloid to those atoms.", "Electrons between the atoms, as in an electride, count as an atom's unless the density has a maximum there.", "The values leave out spin–orbit coupling.", "The remaining notes are on the crystal's structure and ground state.", "r²SCAN can give a metal moments that are too large, or that the real one lacks, and can choose the wrong order."], "caution": "The crystal's structure or ground state is in some doubt; see the notes after the results.", "values": {"mean_charges_e": {"Ni": 0.48, "Pt": -0.16}, "charges_of_unlike_sites_e": {"Pt1": -0.06, "Pt2": -0.21}, "mean_basin_volumes_Å3": {"Ni": 10.4, "Pt": 15.9}}, "structure": {"cell": {"a": 2.733, "c": 8.97}, "sites": [["Ni", "1a", 0, 0, 0], ["Pt", "1b", 0, 0, 0.5], ["Pt", "2h", "1/3", "2/3", 0.2301]], "relaxed_in": "r²SCAN", "starting_structure": "a calculated one from the Alexandria database"}, "ground_state": {"method": "r²SCAN", "program": "our DFT code", "energy_above_hull_meV_per_atom": 80, "magnetic_order": "ferromagnetic"}, "notes_on_the_results": {"notes": ["The remaining notes are on the crystal's structure and ground state.", "Another structure of this formula, one built by analogy with a form of CoPt₃, in space group R-3m, lies 77 meV per atom below the crystal.", "In its magnetic order, a distortion shifts atoms by up to 0.02 Å, which is averaged out in the structure that is given.", "The search for the ground state has two passes, and its times and messages cover both. That descent is used where it ends clearly lower. The competing phases had no such descent, so a magnetic one may have a lower state too, which would raise the crystal against it.", "The filling of the orbitals can lower the symmetry, and so split sites and k-points that would be equivalent. The space group, polarity and names of k-points here are those of the structure with any slight distortion averaged out. To within 0.01 Å, the relaxed atoms themselves have the space group P3m1."]}, "run_times": {"this_property": ["Our DFT code, r²SCAN single point with Bader charges (4 atoms, 4,608 k-points, spin-polarised): 3.2 min on 4 vCPUs (Intel Xeon)."]}}